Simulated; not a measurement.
{"fragment": "F", "formula": "F", "covered_by": "F*, 24 in the cell, or 15.7 a nm²", "face": "TaSi₂(10-12)", "about": "Part of a network of reactions for the thermal atomic layer deposition of TaSi2 on itself. The slab was cut from the crystal at rev-vdW-DF2's lattice (a = 4.800, c = 6.586 Å), and is 7.6 Å thick, with its lowest 52% of atoms held and Si outermost. In rev-vdW-DF2 it had the lowest surface energy of 24 endings of 6 low-index faces that aren't polar, each in its smallest cell, at chemical potentials midway between those of the film's equilibria with its two neighbouring solids. In rev-vdW-DF2's tests of this slab with Cl, CO and an adatom, a finer k-mesh than the energies' moved an energy of adsorption by up to 0.009 eV (0.6%), a wider cell (where the site was the same) by 0.01 eV (0.7%), and more held layers by 0.06 eV (3.8%), where the percentages are of those energies' mean size.", "method": "Plane-wave PAW DFT in our DFT code. rev-vdW-DF2 made the structures and vibrations, from starts that learned potentials proposed, and r²SCAN+rVV10, optB88-vdW and RPBE are single points on those structures. optB88-vdW is close kin to rev-vdW-DF2, so their agreement shows little. RPBE has no dispersion, so it binds large fragments too weakly, to the slab and to each other. A star marks what is adsorbed. Energies are electronic, with no zero-point energy unless they say so. PET-MAD ran with D3 dispersion. The slab is Ta27Si60, with its lowest 45 atoms held, in a cell of 1.53 nm² by 22.5 Å, with a dipole correction. Its k-mesh is 2×2 shifted for structures and 3×3 shifted for energies, which are extrapolated from a Gaussian smearing of 0.2 eV. Each energy had a search for lower electronic states. rev-vdW-DF2's also tested for a magnet, and the other methods have spin only where it found one. In a bond or a structure the slab's atoms are marked (s) and the layer's (l), and z is from the slab's highest atom under the layer alone. Atoms count as bonded within 1.22 times the sum of their covalent radii plus 0.1 Å, and hollows of different stacking aren't told apart. Wavenumbers are with the slab held still, so by the reduced mass the stretch of a bond to one of its atoms is too low, by up to about half where that atom is much the lighter. The layer is held still too, so the stretch of a heavy atom's bond to one of its light atoms can be several times too low. The layer's copies are spectators, and whatever the equation names is added to them. Every structure has that same count, which stay whole on the slab but are arranged anew, and its energy is taken against the layer alone, as its own search arranged it, which needn't be the lowest way. What is added can squeeze the spectators into the rest of a small cell, which can cost more than on a wide face at this coverage. Only a metal atom that is added, bare or in a complex, may bond to spectators, and not if one of its ligands is their like. Any other bond to one counts as another species, and so as another step. Whether such a layer would form, or last at a process's temperature, isn't tested here.", "the_layer_alone_in_rev-vdW-DF2": {"copies_by_their_bonds": {"F to 1 Si": 12, "F to 1 Si and 1 Ta": 11, "F to 2 Si": 1}, "it_rebuilds_the_face": "It moves atoms of the slab by up to about 1.8 Å."}, "known_errors": ["Against 9 binding energies of H, O and small molecules on Ru, Rh and Ir, derived from measurements, the mean absolute error was 0.33 eV (29% of the mean size) in rev-vdW-DF2, 0.49 (43%) in r²SCAN+rVV10, 0.33 (29%) in optB88-vdW and 0.29 (25%) in RPBE. In rev-vdW-DF2, all of them were too strong. RPBE's error is mostly that of NH₃ and two alkanes, which it binds too weakly or not at all. In rev-vdW-DF2, 7 differences between them of over 0.2 eV (0.61 on average) were 25% off, and 100% had the right sign. So rev-vdW-DF2 missed our pass mark (0.2 eV and 25%, with differences under 50% off and 85% right in sign). Trends between faces are barely tested. No measured case had a halogen, a precursor or a large ligand, or was on Mo or a compound.", "That check is of clean faces. Among spectators only two values were checked, water's binding among O on Ru and CO's barrier to burning among O on Rh (with 0.44 of a layer, against the measured 0.5), and the mean absolute error was 0.18 eV (20% of the mean size) in rev-vdW-DF2, 0.33 (37%) in r²SCAN+rVV10, 0.18 (21%) in optB88-vdW and 0.27 (30%) in RPBE. These are too few for a pass.", "A lower arrangement may exist. A fragment that is no step's reactant has seldom had such a start.", "Of 161 random states and tops on covered faces, a search twice as long from another seed found one lower by over 0.1 eV for 29 (18%), by 1.12 eV at most, and only a higher one for 25. It found one for 1 of the 2 that had none.", "In 14 random cases with no spin in the narrower cells, VASP's r²SCAN+rVV10 gave the saddles' heights over their two ends within 0.008 eV of this program's on average (1.0% of their mean size), and 0.04 eV at worst."], "search": "The learned potential PET-MAD relaxed 118 starts, and then 96 changes to the lowest. Some were set aside, as one of the slab's atoms left its site (12 starts). Another learned potential relaxed the lowest again. DFT relaxed 5 of the proposed structures.", "reaction": "F(g) → F*", "its_energy_eV": {"covered": {"r²SCAN+rVV10": -5.99, "optB88-vdW": -5.83, "RPBE": -5.19, "signs": "agree"}, "clean": {"rev-vdW-DF2": -5.09, "r²SCAN+rVV10": -4.93, "optB88-vdW": -5.09, "RPBE": -4.71}}, "rise_from_the_clean_face_eV": {"r²SCAN+rVV10": -1.06, "optB88-vdW": -0.75, "RPBE": -0.48, "signs": "agree"}, "in_rev-vdW-DF2": {"bonded": "F to 1 Si", "bonded_on_the_clean_face": "F to 1 Si", "bonds_to_the_slab_Å": {"F1–Si(s)": [1.59]}, "bader_charge_e": -0.84, "work_function_eV": {"the_layer_alone": 6.37, "with_it": 6.08}, "to_the_nearest_spectators_Å": ["F1–F(l) 2.56", "F1–F(l) 2.57", "F1–F(l) 2.91"], "structure_Å": "F1 0.00 0.00 1.06; Si(s) 1.30 0.08 0.15; F(l) 2.56 0.02 1.10; F(l) 1.33 1.65 -0.39; F(l) -1.33 2.18 -0.35"}, "notes_on_the_results": {"doubts": ["F*, with the layer, moves an atom of the slab by about 1.83 Å, so it doesn't simply lie on the face as that was cut."]}, "run_times": ["a search for a fragment's layers with the learned potential PET-MAD (123 atoms): 4,101 s on 16 vCPUs (AMD EPYC).", "anneals by molecular dynamics, and relaxations with a learned potential, and not DFT (111 atoms): 147 s on one shared H100.", "relaxations with a learned potential, and not DFT, 2 runs (111 to 112 atoms): 1 to 2 s each on one shared H100.", "rev-vdW-DF2 relaxation of a slab in our DFT code, 10 runs (111 to 112 atoms): 88 to 333 s each on 16 vCPUs (AMD EPYC, Intel Xeon).", "rev-vdW-DF2 single point on a slab in our DFT code, with a search for lower electronic states, 3 runs (111 to 112 atoms): 29 to 328 s each on 16 vCPUs (AMD EPYC).", "a search for a fragment's poses with the learned potential PET-MAD (88 atoms): 52 s on 16 vCPUs (AMD EPYC).", "a search for a fragment's poses among spectators with the learned potential PET-MAD (112 atoms): 1,063 s on 16 vCPUs (AMD EPYC).", "r²SCAN+rVV10 single point on a slab in our DFT code, with a search for lower electronic states, 2 runs (111 to 112 atoms): 211 to 214 s each on 16 vCPUs (AMD EPYC).", "optB88-vdW single point on a slab in our DFT code, with a search for lower electronic states, 2 runs (111 to 112 atoms): 57 to 64 s each on 16 vCPUs (AMD EPYC).", "RPBE single point on a slab in our DFT code, with a search for lower electronic states, 2 runs (111 to 112 atoms): 69 to 89 s each on 16 vCPUs (AMD EPYC, Intel Xeon).", "rev-vdW-DF2 force constants of an adsorbate by finite differences in our DFT code (112 atoms): 104 s on 16 vCPUs (AMD EPYC)."]}